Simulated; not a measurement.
{"formula": "Ca2CrVO7", "space_group": "Cm", "property": "surface energy and band edges", "of": {"face": "(3 1 -1)", "terminations": ["half a plane of O, with O at 0.30 Å, O at 0.50 Å, half a plane of O at 0.66 Å and CaCr at 0.80 Å beneath it as cut", "half a plane of O, with O at 0.47 Å, half a plane of O at 0.67 Å and Ca at 0.77 Å beneath it as cut"]}, "method": {"name": "r²SCAN+U (U = 1 eV on Cr and 1 eV on V) on a slab", "program": "dft", "known_error": "Magnets with a gap are untested, and on ten faces of other crystals ionisation energies were on average 0.8 eV too low in r²SCAN and 0.4 eV off in HSE06, and up to 1.7 and 1.1 too low. No slab in those tests had a U."}, "notes": ["The slab was started in the crystal's magnetic order, and no other was tried at the face.", "The band edges are the crystal's own, and leave out the face's states in the gap, which either side may hold.", "The moments are sizes, for each element's outermost atoms, however deep those lie. Each is within a sphere whose radius is about 0.4 of its atom's shortest bond, so a change in that bond at the face changes the value by that alone.", "The cut isn't flat, but goes round some atoms.", "The cut breaks 11.1 Ca–O (2.35 to 2.39 Å) and 1.4 Cr–O (1.76 Å) bonds per nm², for the two new faces together.", "The slab's two sides differ, so its energy and stress are their means, and any pair of numbers is in the order of the terminations.", "The slab is bare and stoichiometric. A learned potential (PET-OMat) chose its cut and starting positions, from which r²SCAN+U relaxed it, with its middle held. A reconstruction may have been missed.", "The remaining notes are on the crystal's structure and ground state.", "r²SCAN+U can choose the wrong magnetic order, or give one to a crystal that really has none."], "caution": "Some of these results are doubtful; see the notes after them.", "structure": {"cell": {"a": 7.193, "b": 9.232, "c": 4.946, "beta": 101.7}, "sites": [["Ca", "4b", 0, 0.1969, 0], ["Cr", "2a", 0.2704, 0, 0.5884], ["V", "2a", 0.7221, 0, 0.4153], ["O", "2a", 0.1197, 0, 0.2867], ["O", "2a", 0.4969, 0, 0.5042], ["O", "2a", 0.8853, 0, 0.7145], ["O", "4b", 0.2418, 0.3495, 0.226], ["O", "4b", 0.2611, 0.1479, 0.7846]], "relaxed_in": "r²SCAN+U (U = 1 eV on Cr and 1 eV on V)", "starting_structure": "a calculated one from the Open Quantum Materials Database", "slab": {"atoms": 88, "thickness_A": 17.9, "surface_cell": {"a": 7.18, "b": 10.47, "gamma": 106.8}}}, "values": {"mean_surface_energy_J_per_m2": 0.58, "ionisation_energy_eV": [5.37, 5.83], "electron_affinity_eV": [4.78, 5.24], "filled_surface_states_above_valence_top_eV": 0.38, "mean_tensile_surface_stress_averaged_over_directions_N_per_m": 0.5, "outer_atoms_move_out_from_slab_middle_A": [{"O": -0.25}, {"O": -0.34}], "moment_within_spheres_of_topmost_atoms_μB": [{"Cr": 0.01}, {"Cr": 1.42}], "their_moment_within_spheres_in_the_crystal_μB": [{"Cr": 0.76}, {"Cr": 0.76}]}, "ground_state": {"method": "r²SCAN+U", "program": "dft", "energy_above_hull_meV_per_atom": 53, "magnetic_order": "ferromagnetic", "kind_of_order_is_decided_in_this_method": false}, "notes_on_the_results": {"notes": ["Those differ slightly, which adds to the error of any difference between the runs, and can by itself fail a check.", "The surface energy isn't converged with thickness, or else the two slabs' spins or orbitals are in different states: a thinner slab gives 0.64 J/m².", "The slab has a gap of at most 0.2 eV. That may be because its faces have states of their own or charge passes between them, but also because its d or f electrons have filled other orbitals than in the crystal, so all its values are doubtful.", "A calculation of the band edges in HSE06 failed.", "In the slab's middle, the orbitals that have a U started from the crystal's own filling. Near its faces they went on from a thinner slab's, which had started from that too. The free atoms were slightly shaken. Some or all of the outer Cr ions ended in another filling than the crystal's. The outer ions' other fillings weren't searched, and one may lie lower.", "Another cut of this face, which the learned potential puts about as low or lower, wasn't calculated to the end or failed a check.", "The remaining notes are on the crystal's structure and ground state.", "The magnetic order is undecided, since the lowest states are too close to rank with confidence.", "The gap depends on the order: in r²SCAN+U and on the same k-points, another state, with opposed spins and no net moment, has a gap that is 0.23 eV wider.", "In our tests on oxides of tetravalent or pentavalent Cr, so narrow a gap in r²SCAN with a U was typically a quarter of HSE06's. So it may be several times too narrow, though the only one that we could set against measurement was too wide."]}, "run_times": {"this_property": ["The learned potential PET-OMat, first guess at the structure, which DFT may not use (11 atoms): 6 s on 4 vCPUs (AMD EPYC).", "The learned potential PET-OMat, screening and relaxations of candidate slabs, 5 runs (at most 96 atoms): from 73 s (1 face) to 8.0 min (14 faces) on 16 vCPUs (AMD EPYC), summing to 15 min.", "r²SCAN+U single point, 27 runs (spin-polarised): from 18 s (11 atoms, 176 k-points) to 30 min (88 atoms, 48 k-points, cell with vacuum) on 16 vCPUs (Intel Xeon), summing to 3.6 h.", "r²SCAN+U single point (33 atoms, 30 k-points, spin-polarised, cell with vacuum): 3.3 min on 16 vCPUs (Intel Xeon).", "r²SCAN+U single point (88 atoms, 48 k-points, spin-polarised, cell with vacuum): 56 min on 32 vCPUs (Intel Xeon).", "r²SCAN+U relaxation in a fixed cell, 16 runs (spin-polarised): from 32 s (11 atoms, 192 k-points, 6 steps) to 30 min (88 atoms, 24 k-points, cell with vacuum, 12 steps) on 16 vCPUs, summing to 2.6 h.", "r²SCAN+U single point with band energies, 4 runs (spin-polarised, cell with vacuum): from 4.1 min (55 atoms, 24 k-points, bands at 29 k-points) to 28 min (88 atoms, 48 k-points, bands at 17 k-points) on 16 vCPUs (Intel Xeon), summing to 67 min.", "r²SCAN+U single point with band energies, 2 runs (11 atoms, bands at 1 k-point, spin-polarised): 19 s (54 k-points) and 31 s (135 k-points) on 4 vCPUs (Intel Xeon).", "HSE06 single point with band energies (11 atoms, 54 k-points, bands at 3 k-points, spin-polarised): 52 s on 16 vCPUs (Intel Xeon).", "HSE06 single point, 2 runs (spin-polarised, cell with vacuum): 29 min (33 atoms, 12 k-points) and 2.7 h (44 atoms, 9 k-points) on 16 vCPUs (Intel Xeon).", "HSE06 single point, unfinished (55 atoms, 6 k-points, spin-polarised, cell with vacuum): 5.0 h on 16 vCPUs (Intel Xeon).", "Together these used 283 vCPU-hours.", "These runs were for 8 cuts of its faces together."]}}